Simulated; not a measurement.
{"formula": "NbOF3", "space_group": "Cmcm", "property": "Bader charges", "method": {"name": "r²SCAN+rVV10, with Bader's analysis of the density", "program": "our DFT code", "known_error": "In our tests on over 100 crystals, our DFT code's and VASP's mean charges of an element differed by 0.01 e in the median, and by about 0.3 e at most, in perchlorates, where our DFT code's match a calculation with all the electrons."}, "notes": ["Sites are numbered by element in the order of the structure's list, and are given only where an element's atoms differ by 0.05 e or more.", "A Bader charge is not an oxidation state: in a salt it's usually smaller, and in an alloy it also counts how the atoms share the space.", "Our own script averages the atoms' charges, and gives any maximum of the density on a bond between two like atoms of a non-metal or metalloid to those atoms.", "The remaining notes are on the crystal's structure and ground state.", "In a wide-gap oxide of Ti, V, Nb, Ta, Mo or W, the gap in r²SCAN+rVV10 is typically 0 to 15% below the measured edge of absorption, by our tests."], "structure": {"cell": {"a": 8.184, "b": 5.575, "c": 5.615}, "sites": [["Nb", "4c", 0, 0.2236, 0.25], ["O", "4a", 0, 0, 0], ["F", "4b", 0, 0.5, 0], ["F", "8g", 0.224, 0.2902, 0.25]], "relaxed_in": "r²SCAN+rVV10", "starting_structure": "a calculated one from the Open Quantum Materials Database"}, "values": {"mean_charges_e": {"Nb": 3.07, "O": -1.07, "F": -0.67}, "charges_of_unlike_sites_e": {"F1": -0.73, "F2": -0.64}, "mean_basin_volumes_Å3": {"Nb": 8.8, "O": 14.1, "F": 13.7}}, "ground_state": {"method": "r²SCAN+rVV10", "program": "our DFT code", "energy_above_hull_meV_per_atom": 0, "magnetic_order": "none"}, "run_times": {"this_property": ["Our DFT code, r²SCAN+rVV10 single point with Bader charges (10 atoms, 300 k-points): 18 s on 4 vCPUs (AMD EPYC)."]}}